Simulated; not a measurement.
{"formula": "Ba2SrCaSe4", "space_group": "P2/m", "property": "lattice thermal conductivity", "of": {"temperature_K": 300}, "method": {"name": "the phonons' Boltzmann equation with three-phonon, four-phonon and isotope scattering, and wave-like tunnelling between branches, on forces from r²SCAN+rVV10", "program": "The DFT code, phono3py 4.13 and FourPhonon 1.3, with our own scripts for the force constants", "known_error": "In our test of r²SCAN near 300 K on 44 crystals that are bonded in three dimensions, it lay typically 13% above single crystals' measured values and 50% above polycrystals', and one in ten was off by a factor of 2."}, "notes": ["Ba and Sr are ordered here on sites with like surroundings, over which a real sample may mix them at random. The conductivity is the ordered model's. Scattering by disorder is left out, so the disordered alloy's may be several times lower, above all where it mixes unlike masses.", "The conductivity is a mean over directions, for the perfect lattice as it is at 0 K, whether or not that survives to this temperature.", "The force constants were fitted to the forces in 178 randomly displaced supercells, with Born charges found by perturbation theory with r²SCAN.", "The strongest bonds set the cubic forces' share, which says little of a loosely held atom.", "The carriers' medians are weighted by the heat that each mode carries, and that of the free path needn't be the product of the other two. These medians follow whichever modes still carry the heat, so more scattering can raise them.", "Branches are counted from the lowest at each wavevector.", "The phonons' mesh has 1,377 wavevectors, and a listed mode's share of the heat is that of all its equivalent wavevectors together. The modes nearest Γ also stand for the longer waves that the mesh misses, so their shares, and those of the lowest frequencies, depend on the mesh.", "Tunnelling between branches is in the conductivity, and is left out of the shares of the heat and of the medians.", "An element's sites are numbered in the order in which the structure lists them.", "Wavevectors q are in the reciprocal axes of the conventional cell.", "The remaining notes are on the crystal's structure and ground state.", "The gap in r²SCAN+rVV10 is typically 20 to 30% too narrow, by our tests."], "structure": {"cell": {"a": 7.763, "b": 4.484, "c": 7.786, "beta": 109.41}, "sites": [["Ba", "1a", 0, 0, 0], ["Ba", "1e", 0.5, 0.5, 0], ["Sr", "1f", 0, 0.5, 0.5], ["Ca", "1g", 0.5, 0, 0.5], ["Se", "2m", 0.2496, 0, 0.7316], ["Se", "2n", 0.2628, 0.5, 0.2718]], "relaxed_in": "r²SCAN+rVV10", "starting_structure": "a calculated one from the Alexandria database"}, "values": {"conductivity_W_per_m_K": 4.7, "conductivity_by_axis_W_per_m_K": {"a": 4.6, "b": 5.2, "c": 4.6}, "principal_conductivities_W_per_m_K": [4.4, 4.7, 5.2], "isotopically_pure_conductivity_W_per_m_K": 4.8, "conductivity_in_100_nm_grains_W_per_m_K": 3.0, "conductivity_by_axis_within_one_100_nm_grain_W_per_m_K": {"a": 2.9, "b": 3.3, "c": 2.8}, "frequency_below_which_heat_is_carried_in_100_nm_grains_cm-1": {"50%": 60, "90%": 110}, "percent_of_heat_by_the_lowest_three_branches_in_100_nm_grains": 58, "lattice_thermal_diffusivity_mm2_per_s": 3.8, "isochoric_heat_capacity_MJ_per_m3_K": 1.26, "heat_carriers": {"median_free_path_nm": 36, "median_speed_km_per_s": 1.9, "median_lifetime_ps": 17, "percent_of_heat_capacity_that_carries_half_the_heat": 2.4}, "frequency_below_which_heat_is_carried_cm-1": {"50%": 46, "90%": 99}, "percent_of_heat_by_frequency_cm-1": {"0 to 20": 21, "20 to 40": 20, "40 to 60": 25, "60 to 80": 16, "80 to 100": 8, "100 to 120": 5, "over 120": 4}, "percent_of_heat_by_branch": {"1": 37, "2": 18, "3": 16, "4": 5, "5": 5, "6": 3, "7 to 24": 17}, "modes_that_carry_the_most_heat": [{"branch": 1, "at": "q = (0, 1/17, 0)", "equivalent_wavevectors": 2, "frequency_cm-1": 9, "speed_km_per_s": 2.0, "lifetime_ps": 1100, "percent_of_heat": 3.6}, {"branch": 1, "at": "q = (0, 1/17, 1/9)", "equivalent_wavevectors": 4, "frequency_cm-1": 14, "speed_km_per_s": 2.0, "lifetime_ps": 410, "percent_of_heat": 2.6}, {"branch": 1, "at": "q = (1/9, 1/17, 0)", "equivalent_wavevectors": 4, "frequency_cm-1": 13, "speed_km_per_s": 2.0, "lifetime_ps": 370, "percent_of_heat": 2.4}, {"branch": 2, "at": "q = (1/9, 0, −1/9)", "equivalent_wavevectors": 2, "frequency_cm-1": 12, "speed_km_per_s": 2.0, "lifetime_ps": 540, "percent_of_heat": 2.1}, {"branch": 1, "at": "q = (1/9, 0, −1/9)", "equivalent_wavevectors": 2, "frequency_cm-1": 12, "speed_km_per_s": 2.0, "lifetime_ps": 530, "percent_of_heat": 2.0}, {"branch": 3, "at": "q = (0, 0, 1/9)", "equivalent_wavevectors": 2, "frequency_cm-1": 20, "speed_km_per_s": 3.9, "lifetime_ps": 99, "percent_of_heat": 1.5}, {"branch": 3, "at": "q = (1/9, 0, 0)", "equivalent_wavevectors": 2, "frequency_cm-1": 20, "speed_km_per_s": 3.8, "lifetime_ps": 99, "percent_of_heat": 1.4}, {"branch": 1, "at": "q = (1/9, 1/17, 1/9)", "equivalent_wavevectors": 4, "frequency_cm-1": 19, "speed_km_per_s": 1.9, "lifetime_ps": 220, "percent_of_heat": 1.1}], "heat_capacity_weighted_anharmonic_linewidth_percent_of_frequency": 1.1, "cubic_forces_at_classical_thermal_displacements_percent_of_harmonic": 18, "four_phonon_percent_of_heat_carrying_phonons_scattering": 10, "tunnelling_percent_of_conductivity": 3}, "ground_state": {"method": "r²SCAN+rVV10", "program": "dft", "energy_above_hull_meV_per_atom": 31, "magnetic_order": "none"}, "notes_on_the_results": {"notes": ["The direction of the lowest principal value lies 31° from the normal to b and c.", "The conductivity would be 13% higher without four-phonon scattering, and 1% lower in the relaxation-time approximation.", "Our own correction for the longest sound waves, which phono3py's mesh samples poorly, gives 8% of the conductivity.", "The grains' walls are taken to scatter every phonon. The conductivity in grains includes 0.13 W/(m K) of tunnelling, which was calculated again with the walls' scattering added to the modes' widths. The values by axis within one grain include tunnelling.", "By the fitted force constants, the lowest optical mode at Γ is 60 cm⁻¹, with 54% of its kinetic energy on Ba (30% on Ba1 and 24% on Ba2) and 37% on Se (21% on Se2 and 16% on Se1); and the lowest mode of the waves that double the cell, at q = (1/2, 0, 1/2), is 43 cm⁻¹, with 40% of its kinetic energy on Ba (40% on Ba2), 38% on Se (38% on Se1) and 22% on Sr. A mode can be low because its atoms are heavy, so these shares needn't show which atom is held most loosely.", "A separate calculation of its harmonic spectrum, by frozen waves, found no imaginary mode at its own wavevectors."]}, "run_times": {"this_property": ["Drawing of randomly displaced supercells: 1 s on 4 vCPUs (Intel Xeon).", "r²SCAN+rVV10 single point, 152 runs: from 9 s (40 atoms, 4 k-points) to 47 s (40 atoms, 12 k-points) on 16 vCPUs (Intel Xeon), summing to 48 min.", "r²SCAN+rVV10 single point, 30 runs: from 28 s (32 atoms, 4 k-points) to 41 s (24 atoms, 2×2×2 k-mesh) on 4 vCPUs (Intel Xeon), summing to 17 min.", "r²SCAN DFPT permittivity and Born charges with their ground state (8 atoms, 54 k-points, further k-points of its own for the field's response): 34 s on 16 vCPUs (Intel Xeon).", "phono3py and FourPhonon, phonon Boltzmann transport with three-phonon scattering and randomly sampled four-phonon processes, after a fit of force constants to given forces (8 atoms, 1,377 three-phonon q-points): 5.8 min on 16 vCPUs (AMD EPYC).", "Together these used 16 vCPU-hours."]}}